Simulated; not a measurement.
{"formula": "BaSr", "space_group": "P-6m2", "property": "relaxed structure and formation energy", "method": {"name": "r²SCAN", "program": "dft", "known_error": "On alloys and other crystals with few anions or none in our tests, it missed measured formation enthalpies by 0.05 eV per atom and volumes by 1.5% on average. Its competing phases and elements may have used any of our builds. Put on one zero, their energies agreed within 0.13 meV per atom in nine of ten, but about one magnetic run in fifty ended in another state."}, "notes": ["A learned potential took the relaxation's first steps, and DFT finished it. No distortion of lower symmetry was looked for, except any that an order of spins or orbitals brings, so the crystal may be unstable against one.", "The hull is built from a list of measured and predicted phases of these elements, in the same method. Most of those were relaxed by a learned potential and then loosely by DFT, which in a few left the potential's cell as it was.", "The states at the Fermi level are averaged over about 0.1 eV.", "The formation energy is relative to bcc Ba and fcc Sr (ferromagnetic in r²SCAN, unlike the real metal; the moments lower that metal by about 8 meV per Sr atom)."], "caution": "Some of these results are doubtful; see the notes after them.", "values": {"formation_energy_eV_per_atom": -0.036, "energy_above_hull_meV_per_atom": 0, "cohesive_energy_eV_per_atom": 1.95, "band_gap_eV": 0.0, "states_at_fermi_level_per_eV_per_atom": 0.53, "unenhanced_sommerfeld_coefficient_mJ_per_K2_per_mol_of_atoms": 1.24, "density_g_per_cm3": 3.03, "volume_Å3_per_atom": 61.63, "magnetic_order": "ferromagnetic", "kind_of_order_is_decided_in_this_method": false, "net_moment_μB_per_formula_unit": 0.05, "dimensions_of_bonding": 3, "is_polar": false, "nearest_neighbours_Å": {"Ba–Sr": 4.42}, "neighbours": {"Ba": "6 Sr at 4.42 Å and 6 Ba at 4.45 Å [anticuboctahedron]", "Sr": "6 Ba at 4.42 Å and 6 Sr at 4.45 Å [anticuboctahedron]"}, "lowest_mixture_of_other_formulas": [{"formula": "Ba13Sr2", "space_group": "P-1", "share_of_atoms": 0.548, "formation_energy_eV_per_atom": -0.022, "structure_is_from": "Alexandria"}, {"formula": "BaSr17", "space_group": "C2/m", "share_of_atoms": 0.452, "formation_energy_eV_per_atom": -0.006, "structure_is_by_analogy": true}], "energy_above_that_mixture_meV_per_atom": -22}, "structure": {"cell": {"a": 4.445, "c": 7.204}, "sites": [["Ba", "1a", 0, 0, 0], ["Sr", "1d", "1/3", "2/3", 0.5]], "relaxed_in": "r²SCAN", "before_relaxation": {"source": "a calculated one from the Open Quantum Materials Database", "space_group": "P-6m2", "cell": {"a": 4.329, "c": 7.147}, "sites": [["Ba", "1a", 0, 0, 0], ["Sr", "1d", "1/3", "2/3", 0.5]]}}, "notes_on_the_results": {"notes": ["A rougher run with slight opposed spins ended close enough in energy to parallel spins that those may not be the lowest, so the kind of order isn't decided.", "Another structure of this formula, one built by analogy in space group C2/m, lies 21 meV per atom above the crystal.", "DFT often gives a metal weak moments that the real one lacks, so this one's may not be real."]}, "run_times": {"relaxation_and_ground_state": ["The learned potential PET-MAD, first guess at the structure, which DFT may not use (2 atoms): 12 s on 4 vCPUs (AMD EPYC).", "r²SCAN single point, 9 runs: from 8 s (2 atoms, 600 k-points, light settings) to 91 s (8 atoms, 200 k-points, spin-polarised, light settings) on 4 vCPUs (AMD EPYC), summing to 4.6 min.", "r²SCAN relaxation, 3 runs (2 atoms): from 17 s (847 k-points, 6 steps) to 53 s (1,008 k-points, spin-polarised, 5 steps) on 4 vCPUs (AMD EPYC), summing to 96 s.", "r²SCAN relaxation, 3 runs (spin-polarised): from 34 s (4 atoms, 160 k-points, 9 steps) to 1.9 min (2 atoms, 2,250 k-points, 12 steps) on 16 vCPUs (AMD EPYC), summing to 3.8 min.", "r²SCAN single point with band energies (2 atoms, 2,250 k-points, bands at 155 k-points, spin-polarised): 57 s on 4 vCPUs (AMD EPYC).", "Together these used 90 vCPU-minutes."]}}